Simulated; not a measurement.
{"formula": "LiCa7Ge3H3", "space_group": "Pnma", "property": "point defect", "of": {"defect": "B on Ge's site", "site": ["Ge", "4c", 0.3929, 0.25, 0.4235]}, "method": {"name": "HSE06 supercell at one k-point, with the atoms held where r²SCAN left them after a search in PBEsol, and corrected for its size", "program": "VASP 6.6.1, with our DFT code for the band gap and the permittivities, and pydefect 0.10.1 for the correction"}, "notes": ["Charges from +1 to −1 were calculated, in a supercell of 112 atoms whose images lie 13.1 Å apart. There, at one mean-value k-point, away from Γ, VASP relaxed nine defect structures with PBEsol, and then, with r²SCAN, the best at each charge that the defect held. A relaxation stops, often at its first step in the second functional, once it is predicted to gain under 4 meV more in the first or 8 meV in the second, and that gain is counted. One that runs out of steps may have up to 50 meV left. The size correction (after Kumagai and Oba) uses a static permittivity of 21 to 31 by axis. Of two sites it is on the one that is lowest at a charge of −1, by 0.75 eV in PBEsol. Its other charges were started only there, and on another site its levels may differ.", "Only the nearest neighbours are listed, so longer bonds may be left out."], "structure": {"cell": {"a": 9.822, "b": 13.714, "c": 8.727}, "sites": [["Li", "4c", 0.135, 0.25, 0.2443], ["Ca", "4c", 0.3838, 0.25, 0.8047], ["Ca", "8d", 0.0892, 0.1101, 0.945], ["Ca", "8d", 0.1135, 0.6105, 0.6698], ["Ca", "8d", 0.1847, 0.119, 0.5457], ["Ge", "4c", 0.3929, 0.25, 0.4235], ["Ge", "8d", 0.1317, 0.5251, 0.2875], ["H", "4c", 0.0234, 0.25, 0.4597], ["H", "4c", 0.1334, 0.25, 0.748], ["H", "4c", 0.2479, 0.25, 0.0408]], "relaxed_in": "r²SCAN", "starting_structure": "a calculated one from the Materials Project"}, "values": {"host_band_gap_eV": 1.24, "stable_charges": [0, -1], "transition_levels": [{"charges": "0/-1", "above_valence_band_eV": 0.71, "below_conduction_band_eV": 0.53}]}, "ground_state": {"method": "r²SCAN", "program": "our DFT code", "energy_above_hull_meV_per_atom": 0, "magnetic_order": "none"}, "notes_on_the_results": {"notes": ["VASP then ran HSE06 on three of the defect's structures and on the perfect cell, with the atoms held. Those are the states that were stable in r²SCAN or might become so, and the hybrid hasn't tested any other charge. The valence-band top is the perfect cell's highest level, moved by r²SCAN's step from its k-point to the true top, and the gap of 1.2 eV is HSE06's by our DFT code.", "As the Fermi level rises through the gap, the defect's charge goes from 0 to −1. (0/−1) lies 0.71 eV above the valence-band top and 0.53 eV below the conduction-band bottom. No positive state was found to be stable in the gap (though the crossing (+1/0) lies only 0.16 eV inside the valence band).", "Counting from the valence-band top, the study from r²SCAN's energies, in the same gap, has (0/−1) at 0.72 eV.", "At a charge of −1, it has 7 Ca at 2.71 to 3.41 Å and 2 Li at 2.74 to 3.01 Å, where Ge had 2 Li at 2.79 to 2.98 Å and 7 Ca at 2.92 to 3.33 Å. At a charge of 0, with one unpaired electron and 53% of the atoms' spin on one B, it has 7 Ca at 2.77 to 3.36 Å and 2 Li at 2.79 to 3.03 Å, where Ge had 2 Li at 2.79 to 2.98 Å and 7 Ca at 2.92 to 3.33 Å.", "The remaining notes are on the crystal's structure and ground state.", "At its size, the gap in r²SCAN is typically 20 to 40% too narrow, by our tests, and can be under half the real one."], "on_the_method": {"known_error": "Only two deep acceptors' levels were checked, which were 0.06 and 0.13 eV deeper than measured."}}, "run_times": {"this_property": ["Our DFT code, r²SCAN single point (56 atoms, 8 k-points): 48 s on 4 vCPUs (Intel Xeon).", "Our DFT code, HSE06 single point with band energies (56 atoms, 4 k-points, bands at 1 k-point): 3.8 min on 32 vCPUs (Intel Xeon).", "Our DFT code, r²SCAN single point with band energies (56 atoms, 24 k-points, bands at 4 k-points): 18 s on 16 vCPUs (AMD EPYC).", "Our DFT code, r²SCAN DFPT Γ-point phonons, permittivity and Born charges with their ground state (56 atoms, 24 k-points, further k-points of its own for the field's response): 9.5 min on 16 vCPUs (AMD EPYC).", "pydefect, finite-size charge corrections, 16 runs: 2 to 3 s each on 4 vCPUs, summing to 36 s.", "Its runs, timed or not, include those on the perfect crystal, and the semilocal search for the defect's structures."]}}